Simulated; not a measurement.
{"formula": "TaZn2", "space_group": "P6_3/mmc", "property": "barrier to an atom's migration", "of": {"atom": "Zn", "mechanism": "interstitial", "path": "the easiest"}, "method": {"name": "r²SCAN in a supercell, on paths from nudged elastic bands in the learned potential PET-MAD", "program": "The DFT code, with UPET 0.3.1 and ASE 3.30 for the paths", "known_error": "For self-interstitials in our tests, plain r²SCAN was within 0.06 eV of the measured barrier in four pure metals, and 0.8 eV above it in platinum."}, "notes": ["The barrier is the least energy, above the lowest form of one isolated interstitial, at which the hops that were found join into an endless path. The energy to make the interstitial, its binding to other defects, and zero-point motion are left out.", "The supercell has 96 atoms and repeats every 10.0 Å, with the crystal's lattice held. The interstitial is neutral, since the crystal is a metal.", "The potential's own figures, the hops' lengths and the size corrections come from structures that the learned potential PET-MAD relaxed and DFT didn't. The potential was trained on r²SCAN.", "Each energy has its own size correction, for the strain between the defect and its periodic copies, which the potential finds in a cell of 288 atoms.", "An element's sites are numbered in the order in which the structure lists them.", "The search follows a limited number of forms and hops, and can miss a lower path.", "Fixed settings of the search for hops, unless a run says otherwise: BFGS relaxes the defect's forms to 0.015 eV/Å or for 150 steps, whichever comes first. Each hop is first relaxed halfway along, in up to 5 of the roomiest ways past the atoms in between. Only hops that may bear on a barrier, and a few more, get a band, by one of those ways. Another way gets one only if its middle lies below that band's top, so a lower way can be missed. A band starts with 5 to 9 images between its ends, and has springs of 1 eV/Å² and the improved tangent. FIRE moves it to 0.3 eV/Å or for 25 steps, and then, with its top image climbing and looser limits for the others, to 0.04 eV/Å or for 80 steps. A band that passes a resting place is split there. A top image that hasn't settled is then moved on its own, by BFGS. A hop is given up if its ends relax to other places, if over 0.12 eV/Å is left on its top image, or if an atom jumps over 2.2 Å between images. In a larger cell BFGS relaxes each form and saddle to 0.01 eV/Å or for 110 steps, with a saddle kept from moving along its unstable mode, or along its band if none is found. It counts as lost there if its fastest atom's distance to one of its 4 nearest neighbours changes by over 0.3 Å. Any band still running 120 minutes into the search is stopped, and so is any relaxation at 180 minutes.", "Fixed settings of the denser bands in PET-MAD: up to 12 hops that still have no saddle, and may decide the easiest path or the barrier that was asked for, get such bands from two starts, and keep the lower. Those have 7 to 35 images between their ends, whatever number the run has set, and springs of 5 eV/Å². FIRE moves them whole for up to 250 steps, and only then do their top images climb, by BFGS. They are given up 220 minutes into the search, and in this potential the search's other two limits on time are 180 minutes longer than usual.", "Fixed settings of DFT's correction of a hop: it takes up to 10 quasi-Newton steps, which start from the potential's force constants and move no atom over 0.2 Å. They end once the next is predicted to change the energy by under 0.02 eV, or 0.06 after the last that is allowed, and that change is added. A saddle whose first forces reach 0.15 eV/Å (rms) is also tested by a step off it, if any step is left.", "The values leave out spin–orbit coupling."], "values": {"barrier_eV": 0.14, "path_crosses_the_crystal": "along c", "hops_calculated_in_DFT": [{"between": "form A and form A", "atoms_move_by_Å": [1.77, 1.75, 1.08, 1.06], "saddle_above_the_lowest_form_eV": 0.14}], "neighbours_of_the_atom_that_moves_farthest": {"at_the_limiting_saddle": "2 Zn at 2.14 to 2.21 Å and 3 Ta at 2.39 to 2.66 Å", "nearest_other_atom_there": "Zn at 2.63 Å"}, "size_correction_in_the_barrier_eV": 0.03, "by_the_learned_potential_alone": {"barrier_eV": 0.12, "energies_along_the_limiting_hop_without_size_correction_eV": [0.0, 0.02, 0.05, 0.09, 0.07, 0.02, 0.0], "limiting_hop_bows_by_Å": 0.1}}, "structure": {"cell": {"a": 5.01, "c": 8.03}, "sites": [["Ta", "4f", "1/3", "2/3", 0.0679], ["Zn", "2a", 0, 0, 0], ["Zn", "6h", 0.8276, 0.6552, 0.25]], "relaxed_in": "r²SCAN", "starting_structure": "a calculated one from the Materials Project"}, "ground_state": {"method": "r²SCAN", "program": "dft", "energy_above_hull_meV_per_atom": 0, "magnetic_order": "none"}, "notes_on_the_results": {"notes": ["As the potential relaxes it, without DFT, the interstitial can rest in several forms. Form A is a pair of Zn atoms 2.14 Å apart, in place of one on a site of Zn1. Form B, which is 0.62 eV higher, is at (0.03, 0.51, 0.25), with 2 Zn at 2.16 Å and 2 Ta at 2.37 Å.", "On the potential's interstitial and saddle, r²SCAN found forces of 0.09 eV/Å (rms). Relaxing them in r²SCAN moved atoms by up to 0.05 Å. That took 1 step for the interstitial and 1 step for the saddle.", "Of 14 candidate hops, the potential has a finished band for 7. The search dropped 3 of the 14 beforehand, for lying over about 5 eV halfway or for sliding to another resting place. With no correction for the cell's size, it has the limiting hop's top at 0.09 eV. The lowest hops that this calculation left to the potential are one from form A to form A, in which the interstitial only turns in place, 2 atoms moving by 1.20 and 1.20 Å, with its top at 0.09 eV; one from form A to form A, in which 3 atoms move together, by 3.22, 1.06 and 1.06 Å, at 0.69 eV. Those with no finished band include one from form B to form B, in which 2 atoms move, by 1.49 and 1.48 Å, whose roughly relaxed middle lies at 0.73 eV.", "Joining hops into one network in all three directions takes 0.83 eV without a size correction, by a calculation that rests partly on structures which only the potential relaxed.", "In the supercell the potential has 0.09 eV for the saddle that limits its own easiest path, and on the same structures, with no atom moved, a second potential, PET-OMat, has 0.13 eV."]}, "run_times": {"this_property": ["The learned potential PET-MAD, relaxations and nudged elastic bands for an interstitial's hops, then single points of the smaller cell in PET-OMat (97 atoms, at least 7 paths, minima and saddles relaxed again with 289 atoms): 2.2 h on 16 vCPUs (AMD EPYC).", "The learned potential PET-MAD, finite-difference Hessian to precondition DFT's steps, 2 runs (97 atoms): 2.1 to 2.2 min each on 4 vCPUs (AMD EPYC).", "r²SCAN single point, 4 runs (97 atoms, 48 k-points): 3.8 to 4.9 min each on 16 vCPUs (AMD EPYC), summing to 18 min.", "Together these used 40 vCPU-hours."]}}